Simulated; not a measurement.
{"fragment": "AlH3(N(CH3)3)", "formula": "AlC3H12N", "covered_by": "Al*, 23 in the cell, or 15.7 a nm²", "face": "θ-CuAl₂(001)", "about": "Part of a network of reactions for the thermal atomic layer deposition of CuAl2 on itself. The slab was cut from the crystal at rev-vdW-DF2's lattice (a = 6.044, c = 4.870 Å), and is 7.1 Å thick, with its lowest 55% of atoms held and Al outermost. In rev-vdW-DF2 it had the lowest surface energy of 29 endings of 9 low-index faces that aren't polar, each in its smallest cell, at chemical potentials midway between those of the film's equilibria with its two neighbouring solids. In rev-vdW-DF2's tests of this slab with Cl, CO and an adatom, a finer k-mesh than the energies' moved an energy of adsorption by up to 0.07 eV (5.8%), a wider cell (where the site was the same) by 0.02 eV (1.8%), and more held layers by 0.10 eV (8.0%), where the percentages are of those energies' mean size. The film is taken to be this form of the crystal, though it may grow in another, or be amorphous.", "method": "Plane-wave PAW DFT in our DFT code. rev-vdW-DF2 made the structures and vibrations, from starts that learned potentials proposed, and r²SCAN+rVV10, optB88-vdW and RPBE are single points on those structures. optB88-vdW is close kin to rev-vdW-DF2, so their agreement shows little. RPBE has no dispersion, so it binds large fragments too weakly, to the slab and to each other. A star marks what is adsorbed. Energies are electronic, with no zero-point energy unless they say so. PET-MAD ran with D3 dispersion. The slab is Al64Cu24, with its lowest 48 atoms held, in a cell of 1.46 nm² by 27.5 Å, with a dipole correction. Its k-mesh is 3×3 for structures and 3×3 for energies, which are extrapolated from a Gaussian smearing of 0.2 eV. Each energy had a search for lower electronic states. rev-vdW-DF2's also tested for a magnet, and the other methods have spin only where it found one. In a bond or a structure the slab's atoms are marked (s) and the layer's (l), and z is from the slab's highest atom under the layer alone. Atoms count as bonded within 1.22 times the sum of their covalent radii plus 0.1 Å, and hollows of different stacking aren't told apart. Wavenumbers are with the slab held still, so by the reduced mass the stretch of a bond to one of its atoms is too low, by up to about half where that atom is much the lighter. The layer is held still too, so the stretch of a heavy atom's bond to one of its light atoms can be several times too low. The layer serves as the surface. Its atoms stay near their places in the lowest arrangement found in which all touch the slab, and none of the slab's moves by over about 1.8 Å. Each energy is taken against that layer alone. Whatever the equation names is added to the whole layer. Whether such a layer would form, or last at a process's temperature, isn't tested here.", "the_layer_alone_in_rev-vdW-DF2": {"copies_by_their_bonds": {"Al to 4 Al and 1 Cu": 7, "Al to 1 Al": 6, "Al to 2 Al": 5, "Al to 3 Al": 3, "no bond to the slab": 2}, "contacts_of_bonding_length_between_copies": {"Al–Al": 59}}, "known_errors": ["Against 9 binding energies of H, O and small molecules on Ru, Rh and Ir, derived from measurements, the mean absolute error was 0.33 eV (29% of the mean size) in rev-vdW-DF2, 0.49 (43%) in r²SCAN+rVV10, 0.33 (29%) in optB88-vdW and 0.29 (25%) in RPBE. In rev-vdW-DF2, all of them were too strong. RPBE's error is mostly that of NH₃ and two alkanes, which it binds too weakly or not at all. In rev-vdW-DF2, 7 differences between them of over 0.2 eV (0.61 on average) were 25% off, and 100% had the right sign. So rev-vdW-DF2 missed our pass mark (0.2 eV and 25%, with differences under 50% off and 85% right in sign). Trends between faces are barely tested. No measured case had a halogen, a precursor or a large ligand, or was on Mo or a compound.", "In all 26 whole reactions that were checked against tabulated enthalpies (of metal halides, carbonyls and RuO₄), all four methods put the way from the gaseous precursor to the film too far uphill, by a mean 1.6 to 1.9 eV a molecule (47% to 57% of the mean size). Their spread doesn't show this error, and how it's shared among the steps is unknown.", "That check is of clean faces. Among spectators only two values were checked, water's binding among O on Ru and CO's barrier to burning among O on Rh (with 0.44 of a layer, against the measured 0.5), and the mean absolute error was 0.18 eV (20% of the mean size) in rev-vdW-DF2, 0.33 (37%) in r²SCAN+rVV10, 0.18 (21%) in optB88-vdW and 0.27 (30%) in RPBE. These are too few for a pass.", "A lower arrangement may exist. A fragment that is no step's reactant has seldom had such a start.", "Of 161 random states and tops on covered faces, a search twice as long from another seed found one lower by over 0.1 eV for 29 (18%), by 1.12 eV at most, and only a higher one for 25. It found one for 1 of the 2 that had none.", "In 14 random cases with no spin in the narrower cells, VASP's r²SCAN+rVV10 gave the saddles' heights over their two ends within 0.008 eV of this program's on average (1.0% of their mean size), and 0.04 eV at worst."], "search": "The learned potential PET-MAD relaxed 112 starts, and then 96 changes to the lowest. The starts brought the free molecule down onto the layer, and as that could bond its centre to the surface, 72 more were docked. Another learned potential relaxed the lowest again, with more starts. DFT relaxed 5 of the proposed structures.", "reaction": "AlH3(N(CH3)3)(g) → AlH3(N(CH3)3)*", "its_energy_eV": {"covered": {"rev-vdW-DF2": -1.1, "r²SCAN+rVV10": -1.35, "optB88-vdW": -1.11, "RPBE": -0.39, "range": "0.96 eV, 97% of their mean size (0.25 eV without RPBE)", "signs": "agree"}, "clean": {"rev-vdW-DF2": -1.75, "r²SCAN+rVV10": -2.0, "optB88-vdW": -1.72, "RPBE": -1.04}}, "rise_from_the_clean_face_eV": {"rev-vdW-DF2": 0.65, "r²SCAN+rVV10": 0.65, "optB88-vdW": 0.61, "RPBE": 0.65, "range": "0.04 eV, 6% of their mean size (0.04 eV without RPBE)", "signs": "agree"}, "in_rev-vdW-DF2": {"bonded": "Al to 3 Al; H to 1 Al (×2)", "bonded_on_the_clean_face": "Al to 4 Al and 1 Cu; H to 1 Al (×3)", "bonds_to_the_slab_Å": {"Al1–Al(l)": [2.78, 2.86, 2.97], "H15–Al(l)": [1.73], "H17–Al(l)": [1.73]}, "own_bonds_Å": {"Al1–N6": 2.13, "C2–N6": 1.48, "N6–C7": 1.48, "N6–C11": 1.48, "Al1–H15": 1.8, "Al1–H16": 1.6, "Al1–H17": 1.76}, "bader_charge_e": -0.45, "bader_charges_e": {"Al1": 1.95, "C2": 0.29, "N6": -1.1, "C7": 0.27, "C11": 0.29}, "work_function_eV": {"the_layer_alone": 4.32, "with_it": 3.37}, "wavenumbers_cm-1": "33 50 62 87 116 136 230 234 253 269 289 297 381 413 418 465 522 581 618 802 981 983 987 1031 1051 1078 1079 1207 1221 1231 1384 1386 1391 1423 1425 1427 1438 1450 1451 1461 1463 1813 2907 2925 2929 2983 3009 3011 3013 3042 3046", "structure_Å": "Al1 0.00 0.00 4.91; C2 1.64 -0.63 7.28; H3 2.42 0.00 6.84; H4 0.91 0.02 7.79; H5 2.10 -1.32 8.01; N6 0.95 -1.39 6.21; C7 1.94 -2.25 5.51; H8 2.40 -2.96 6.21; H9 1.43 -2.81 4.71; H10 2.72 -1.62 5.06; C11 -0.10 -2.24 6.82; H12 0.35 -2.92 7.57; H13 -0.58 -2.84 6.04; H14 -0.85 -1.61 7.31; H15 1.70 0.60 4.81; H16 -0.81 0.75 6.07; H17 -0.78 -1.47 4.33; Al(l) -1.21 -1.51 2.65; Al(l) -0.57 1.34 2.53; Al(l) 2.04 0.98 3.15"}, "run_times": ["a search for a fragment's layers with the learned potential PET-MAD (116 atoms): 3,541 s on 16 vCPUs (AMD EPYC).", "anneals by molecular dynamics, and relaxations with a learned potential, and not DFT (111 atoms): 121 s on one shared H100.", "relaxations with a learned potential, and not DFT, 2 runs (111 to 128 atoms): 2 to 12 s each on one shared H100.", "rev-vdW-DF2 relaxation of a slab in our DFT code, 13 runs (111 to 128 atoms): 81 to 685 s each on 16 vCPUs (AMD EPYC, Intel Xeon).", "rev-vdW-DF2 single point on a slab in our DFT code, with a search for lower electronic states, 5 runs (111 to 128 atoms): 62 to 928 s each on 16 vCPUs (AMD EPYC, Intel Xeon).", "a search for a fragment's poses with the learned potential PET-MAD (128 atoms): 1,374 s on 16 vCPUs (AMD EPYC).", "r²SCAN+rVV10 single point on a slab in our DFT code, with a search for lower electronic states, 2 runs (111 to 128 atoms): 134 to 175 s each on 16 vCPUs (AMD EPYC).", "optB88-vdW single point on a slab in our DFT code, with a search for lower electronic states, 2 runs (111 to 128 atoms): 56 to 70 s each on 16 vCPUs (AMD EPYC).", "RPBE single point on a slab in our DFT code, with a search for lower electronic states, 2 runs (111 to 128 atoms): 58 to 63 s each on 16 vCPUs (AMD EPYC, Intel Xeon).", "rev-vdW-DF2 force constants of an adsorbate by finite differences in our DFT code, 3 runs (128 atoms): 947 to 1,104 s each on 16 vCPUs (AMD EPYC)."]}